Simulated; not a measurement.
{"formula": "C11H13N5", "space_group": "P-1", "property": "effective masses", "method": {"name": "r²SCAN+rVV10 without spin–orbit coupling or phonons, as the bare bands' conductivity masses, averaged over each edge's carriers at 300 K", "program": "The DFT code and BoltzTraP2 26.3.1"}, "notes": ["A carrier's mass is the harmonic mean over directions.", "The distance to the next band is the least at one k-point, among the states within 0.1 eV of the edge.", "A density-of-states mass gives the effective density of states at 300 K, and can lie under the conductivity mass where a band isn't parabolic.", "Values are capped at 50 mₑ. A heavier mass is only rough, and the interpolation's noise can make it far too light.", "Coordinates of k are in the reciprocal axes of the conventional cell.", "The remaining notes are on the crystal's structure and ground state.", "In a crystal of molecules, the gap in r²SCAN+rVV10 was typically 35 to 45% narrower than by G₀W₀ in our tests."], "values": {"electron_mass_mₑ": 14, "electron_masses_by_direction_mₑ": {"at 5° from c": 7.8, "at 6° from [1−10]": 17, "at 22° from [110]": 46}, "electron_density_of_states_mass_mₑ": 10, "effective_density_of_conduction_states_at_300_K_per_cm3": 8.4e+20, "conduction_bottom_at": "zone-boundary point k = (0, 0, 0.5)", "distance_to_the_next_conduction_band_eV": 0.01, "hole_mass_mₑ": "over 50", "hole_masses_by_direction_mₑ": {"at 5° from a": 33, "at 3° from c": "over 50", "at 2° from the normal to the ac plane": "over 50"}, "hole_density_of_states_mass_mₑ": 17, "effective_density_of_valence_states_at_300_K_per_cm3": 1.7e+21, "valence_top_at": "zone-boundary point k = (0, 0.5, 0)", "distance_to_the_next_valence_band_eV": 0.03}, "structure": {"cell": {"a": 8.43, "b": 8.579, "c": 8.878, "alpha": 108.96, "beta": 97.17, "gamma": 112.11}, "sites": [["C", "2i", 0.0233, 0.3468, 0.2513], ["C", "2i", 0.0638, 0.248, 0.772], ["C", "2i", 0.0745, 0.1027, 0.8316], ["C", "2i", 0.2294, 0.3214, 0.4244], ["C", "2i", 0.2376, 0.1724, 0.961], ["C", "2i", 0.3323, 0.8398, 0.6379], ["C", "2i", 0.3634, 0.6777, 0.2027], ["C", "2i", 0.374, 0.2306, 0.0676], ["C", "2i", 0.3814, 0.0076, 0.6322], ["C", "2i", 0.4114, 0.9666, 0.17], ["C", "2i", 0.465, 0.7084, 0.8049], ["H", "2i", 0.0397, 0.9511, 0.1218], ["H", "2i", 0.0609, 0.8128, 0.3257], ["H", "2i", 0.0665, -0.0138, 0.7272], ["H", "2i", 0.0668, 0.3636, 0.8729], ["H", "2i", 0.1738, 0.2982, 0.7202], ["H", "2i", 0.2193, 0.7083, 0.5645], ["H", "2i", 0.2259, 0.6285, 0.134], ["H", "2i", 0.2924, 0.9066, 0.0681], ["H", "2i", 0.3213, 0.0569, 0.555], ["H", "2i", 0.3445, 0.655, 0.8438], ["H", "2i", 0.3695, 0.6532, 0.3156], ["H", "2i", 0.4273, 0.6071, 0.1259], ["H", "2i", 0.455, 0.6009, 0.6908], ["N", "2i", 0.0738, 0.6815, 0.8715], ["N", "2i", 0.1235, 0.3925, 0.3966], ["N", "2i", 0.3297, 0.2697, 0.4681], ["N", "2i", 0.4629, 0.8597, 0.7621], ["N", "2i", 0.4588, 0.8747, 0.2476]], "relaxed_in": "r²SCAN+rVV10", "starting_structure": "a measured one from the Crystallography Open Database"}, "ground_state": {"method": "r²SCAN+rVV10", "program": "dft", "energy_above_hull_meV_per_atom": 290, "magnetic_order": "none"}, "notes_on_the_results": {"notes": ["Holes, whose edge lies at the zone-boundary point k = (0, 0.5, 0): 33.1 mₑ at 5° from a, 83 at 3° from c and 400 at 2° from the normal to the ac plane, with a harmonic mean of 67. Their density-of-states mass, with all bands and valleys, is 16.8 mₑ. At the edge's own wavevector, the next band lies 0.06 eV lower. Among the states within 0.1 eV of the edge, that vertical distance falls to about 0.03 eV.", "The remaining notes are on the crystal's structure and ground state.", "Its volume ends 6% smaller than in the measured structure from which it began. The calculation leaves out thermal and zero-point expansion."], "on_the_method": {"known_error": "We have no test on crystals of molecules or on bands as narrow as its electrons' and holes', whose masses depend strongly on the functional, and whose real carriers often hop as small polarons."}}, "run_times": {"this_property": ["r²SCAN+rVV10 single point with band energies, 5 runs (58 atoms, 3×3×3 k-mesh): from 8 s (bands at 1 k-point) to 44 s (bands at 320 k-points) on 16 vCPUs, summing to 2.5 min.", "BoltzTraP2, band interpolation and Boltzmann transport (58 atoms, 4 bands, 313 irreducible k-points): 2 s on 4 vCPUs (AMD EPYC).", "Together these used 39 vCPU-minutes."]}}